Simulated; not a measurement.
{"formula": "RbTcCl6", "space_group": "R-3m", "property": "magnetic ordering temperature, exchange couplings and magnons", "method": {"name": "r²SCAN linear response, with a classical Monte Carlo", "program": "The DFT code and UppASD 6.0.2"}, "notes": ["These values belong to the calculated collinear order, which may well not be the real one, and another order would have others.", "The spins are turned slightly, with all the electrons free to relax, and the energy is mapped on E = −Σ J e·e over pairs of unit vectors, so a positive J favours parallel spins.", "The Curie–Weiss temperature is much rougher than an ordering temperature, and can have the wrong sign where couplings compete.", "A coupling's neighbours are the number of such pairs that an atom of its first site has, on average.", "The remaining notes are on the crystal's structure and ground state.", "Without a U, r²SCAN+rVV10 can turn an insulating oxide or halide with moments into a metal.", "r²SCAN+rVV10 can give a metal moments that are too large, or that the real one lacks, and can choose the wrong order."], "caution": "Some of these results are doubtful; see the notes after them.", "structure": {"cell": {"a": 9.231, "c": 8.499}, "sites": [["Rb", "3a", 0, 0, 0], ["Tc", "3b", 0, 0, 0.5], ["Cl", "18h", 0.1181, 0.8819, 0.658]], "relaxed_in": "r²SCAN+rVV10", "starting_structure": "a calculated one from the Alexandria database"}, "values": {"curie_temperature_K": 194, "mean_field_temperature_K": 265, "curie_weiss_temperature_K": 265, "model_keeps_the_order": true, "magnon_bandwidth_meV": 134, "spin_wave_stiffness_meV_Å2": 424, "exchange_stiffness_pJ_per_m": 1.6, "mean_spins_with_what_they_induce_μB": {"Tc": 2.0}, "chief_couplings": [{"pair": "Tc–Tc", "distance_Å": 6.04, "neighbours": 6, "J_meV": 11.0}, {"pair": "Tc–Tc", "distance_Å": 7.78, "neighbours": 6, "J_meV": -0.24}, {"pair": "Tc–Tc", "distance_Å": 9.23, "neighbours": 6, "J_meV": 0.5}]}, "ground_state": {"method": "r²SCAN+rVV10", "program": "dft", "energy_above_hull_meV_per_atom": 53, "magnetic_order": "ferromagnetic"}, "notes_on_the_results": {"notes": ["An oxide or a halide without a gap is often a false metal, whose couplings can be far from the real crystal's.", "In this calculation it is a metal.", "All of one atom's couplings add up to: Tc +68.6 meV. The model fades them out between 12 and 24 Å, and each sum is of the faded ones, though the chief couplings are given whole.", "In the model this order is stable against every small turn, so no spiral, canting or other order lies lower.", "The magnons are from linear spin-wave theory without anisotropy. Their stiffness is the geometric mean of three principal values that run from 260 to 540 meV Å². The higher magnons would be broadened by the electrons' spin flips.", "The response is on a k-mesh of 512 points, with a smearing of 0.1 eV.", "A metal's distant couplings converge slowly. In our test on 142 metals of up to 16 atoms, by the force theorem, a k-mesh 1.5 times as fine, with the couplings faded out by 36 Å, changed the mean-field temperature by a median 1%. It changed those stiffnesses and magnon speeds that we would give as values by a median 3%, and one in ten by over 14%, and it reversed the order's stability against small turns in 9 of the metals.", "The remaining notes are on the crystal's structure and ground state.", "The Tc ions lie on a symmetry axis and, by a rough count from the net moment, may have their d level partly filled. Uniform strains that split it led to no clearly lower state, but no run started from a Jahn–Teller distortion that alternates from ion to ion. So r²SCAN+rVV10 could have missed a gap that needs such a distortion, or an order of the orbitals or charges."]}, "run_times": {"this_property": ["r²SCAN single point (8 atoms, 100 k-points, spin-polarised, light settings): 9 s on 4 vCPUs (Intel Xeon).", "r²SCAN single point with exchange couplings (8 atoms, 8×8×8 k-mesh, spin-polarised): 4.9 min on 4 vCPUs (Intel Xeon).", "UppASD, classical Heisenberg Monte Carlo temperature scan with the model's ground state and spin waves (1 spin and 140 couplings per cell, supercells of some thousands of spins): 3.4 min on 2 vCPUs (AMD EPYC).", "Together these used 27 vCPU-minutes."]}}